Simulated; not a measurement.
{"material": "amorphous Ba₀.₈Zr₀.₂O₁.₂ on monolayer WSe₂", "family": "amorphous insulators on monolayer channels", "design": {"channel": "WSe2", "host": "Ba", "guest": "Zr", "share": 0.2, "nitrogen": 0}, "what": "one periodic stack of amorphous Ba₀.₈Zr₀.₂O₁.₂ and monolayer WSe₂, with two interfaces", "formula": "Ba40W12Zr10H8O64Se24", "method": "A stack is periodic, with one perfect trigonal prismatic sheet of 12 formula units between the two faces of a film of the insulator. The film was melted and quenched alone by the learned potential PET-MAD, with every mass set to 25 u, and four hydrogens on each face, which extra anions balance (two H₂O in an oxide). Restraints kept it within 21 Å, the anions apart, and each hydrogen on an anion near its face. That potential, with D3's dispersion, laid the sheet on the film and set the stack's height. Then r²SCAN+rVV10 relaxed its atoms for up to about eight steps at Γ, and r²SCAN at one other k-point lined up the sheet and the film's middle by the potentials at their atoms. The insulator's edges are medians over 6 cells of the glass alone, which PET-MAD quenched and r²SCAN relaxed. They are from PBE0 with 1/ε∞ of exact exchange, in one snapshot of PET-MAD's zero-point and 300 K vibrations. The sheet is cut from the 2H crystal, as r²SCAN+rVV10 relaxes that. Its edges are the free sheet's in HSE06, each moved as spin–orbit coupling moves r²SCAN's. The code is our DFT code, but for the crystal, the spin–orbit shifts and the glass's ε∞, which are VASP's.", "check_against_measurements": {"summary": "This method failed its check, against 20 barriers for holes by photoemission on MoS₂ and WS₂ of one or more layers. A change of insulator was 1.31 eV off (root mean square), where 0.5 was allowed and predicting no change gives 1.28. The values were 1.0 eV off, and the worst, one each of TiO₂ and ZnO, 2.5 eV. Three changes of channel on silica were 0.95 eV off, against 0.57. Six conduction edges by internal photoemission were from 0.4 eV too low to 1.4 eV too high. These figures are from before hydrogen was tethered to the anions in the melt. The channel's gap, which the barrier for electrons subtracts, is unchecked, as are the density, the permittivity and the bonds.", "properties": {}}, "caveats": ["The barriers rest on the dipoles of the film's faces, which the potential and the assumed amount of hydrogen set, and the standard errors leave that out. The potential feels no long-range field, and nothing keeps a film unpolarised. So a stack's barriers are for the film's middle, between faces whose own can differ by 2 eV. An insulator that is grown on a sheet may meet it quite differently, and its screening of the sheet's gap isn't included.", "A stack has a gap if r²SCAN gives it over 0.3 eV at its one k-point. The others are averaged in, and the mean is unsound if they are the majority.", "By our own rule, a cell is partly crystallised if its cations' strongest Bragg peak is over half a perfect crystal's. Glassy ones have 0.15 to 0.4 of it, and some lie between.", "The hybrid's gaps of these glasses can miss those of real films by about 2 eV either way. Silica's is 9.9 eV against a measured 8.9 (Afanas'ev and Stesmans, 2000).", "The quick quench leaves defects in some films, such as molecules of water, or silicon with under four anions."], "this_stack": {"electron_barrier_ev": 2.645, "hole_barrier_ev": -0.204, "r2scan_gap_at_one_k_point_ev": 0.594}, "mean_of_all_stacks": {"electron_barrier_ev": 2.661, "hole_barrier_ev": -0.219, "percent_with_a_gap": 62.5}, "partly_crystallised": false, "strongest_bragg_peak_of_the_cations": 0.242, "closest_pair_across_without_hydrogen": {"atoms": "Se–O", "angstrom": 2.64}, "hydrogens_on_no_anion": 0, "oxygens_with_two_or_more_hydrogens": 0, "quench_ps": 14.1, "structure_from_learned_potential": {"lattice_angstrom": [[11.424, 0.0, 0.0], [-5.712, 9.894, 0.0], [0.0, 0.0, 28.667]], "sites_fractional": [["W", 0.1774, 0.662, 0.0645], ["Se", 0.8429, 0.3281, 0.0064], ["Se", 0.8453, 0.328, 0.1227], ["W", 0.3488, 0.994, 0.0656], ["Se", 0.0101, 0.66, 0.0063], ["Se", 0.0108, 0.6601, 0.1233], ["W", 0.1791, 0.1648, 0.0647], ["Se", 0.8429, 0.8265, 0.0072], ["Se", 0.8429, 0.8276, 0.1227], ["W", 0.3449, 0.4941, 0.0644], ["Se", 0.0104, 0.1616, 0.0068], ["Se", 0.0101, 0.1627, 0.1214], ["W", 0.5097, 0.8268, 0.0648], ["Se", 0.1784, 0.4952, 0.0059], ["Se", 0.1775, 0.495, 0.1214], ["W", 0.5119, 0.3282, 0.0655], ["Se", 0.1807, 0.9934, 0.0097], ["Se", 0.1758, 0.9932, 0.1206], ["W", 0.6765, 0.6597, 0.065], ["Se", 0.3467, 0.3281, 0.0067], ["Se", 0.3446, 0.3285, 0.1229], ["W", 0.8428, 0.9939, 0.0645], ["Se", 0.5112, 0.6608, 0.0063], ["Se", 0.5099, 0.6602, 0.1228], ["W", 0.6776, 0.1615, 0.065], ["Se", 0.3447, 0.8279, 0.0065], ["Se", 0.3439, 0.826, 0.1235], ["W", 0.8442, 0.4947, 0.0651], ["Se", 0.5115, 0.1616, 0.0071], ["Se", 0.5123, 0.1618, 0.1236], ["W", 0.0074, 0.8231, 0.065], ["Se", 0.6772, 0.4935, 0.007], ["Se", 0.678, 0.4949, 0.1235], ["W", 0.0106, 0.3294, 0.0639], ["Se", 0.6767, 0.9946, 0.0066], ["Se", 0.6765, 0.9933, 0.1223], ["O", 0.6338, 0.2856, 0.5572], ["O", 0.9765, 0.5166, 0.3655], ["Zr", 0.9681, 0.4876, 0.8049], ["O", 0.4867, 0.3506, 0.7732], ["O", 0.355, 0.7995, 0.3545], ["O", 0.5562, 0.7503, 0.7747], ["Ba", 0.4909, 0.9919, 0.5907], ["O", 0.5587, 0.9103, 0.8775], ["O", 0.9901, 0.0487, 0.2273], ["Ba", 0.1466, 0.58, 0.5852], ["O", 0.659, 0.7747, 0.2397], ["O", 0.3593, 0.5392, 0.8582], ["Ba", 0.3311, 0.1655, 0.8308], ["O", 0.5578, 0.0456, 0.6778], ["O", 0.7563, 0.4003, 0.8138], ["Ba", 0.6194, 0.7203, 0.8588], ["O", 0.32, 0.2865, 0.2637], ["O", 0.471, 0.0274, 0.2475], ["Zr", 0.6817, 0.4639, 0.7618], ["O", 0.4095, 0.4114, 0.4992], ["Ba", 0.8184, 0.2385, 0.6967], ["Ba", 0.1009, 0.9071, 0.6883], ["O", 0.5646, 0.3626, 0.3481], ["O", 0.2705, 0.4431, 0.578], ["Ba", 0.7055, 0.5453, 0.5248], ["O", 0.7297, 0.266, 0.3821], ["Ba", 0.3784, 0.2468, 0.5667], ["O", 0.8863, 0.2791, 0.4949], ["O", 0.2499, 0.5821, 0.4938], ["Ba", 0.1014, 0.2374, 0.6208], ["Ba", 0.9013, 0.1927, 0.3681], ["O", 0.7394, 0.5011, 0.4337], ["Ba", 0.1579, 0.3403, 0.2276], ["O", 0.9491, 0.5774, 0.7424], ["Ba", 0.7714, 0.0976, 0.2424], ["Ba", 0.1684, 0.0427, 0.4576], ["O", 0.9117, 0.8117, 0.6306], ["Ba", 0.0645, 0.8825, 0.5592], ["Ba", 0.9566, 0.4978, 0.2683], ["Ba", 0.5182, 0.0949, 0.3409], ["Ba", 0.4402, 0.169, 0.7077], ["O", 0.097, 0.6883, 0.6563], ["O", 0.5878, 0.9972, 0.4462], ["O", 0.1694, 0.4633, 0.685], ["Ba", 0.2927, 0.7998, 0.8351], ["O", 0.4658, 0.9972, 0.7758], ["Ba", 0.9993, 0.5316, 0.4605], ["O", 0.6988, 0.9983, 0.3197], ["O", 0.1466, 0.9445, 0.7873], ["O", 0.1926, 0.3228, 0.402], ["Ba", 0.2447, 0.1835, 0.3453], ["O", 0.6274, 0.8228, 0.6805], ["Zr", 0.5342, 0.9128, 0.7277], ["Zr", 0.7633, 0.4535, 0.3687], ["O", 0.8162, 0.6146, 0.322], ["O", 0.9429, 0.1662, 0.8783], ["O", 0.7139, 0.3047, 0.2379], ["Ba", 0.7349, 0.8539, 0.598], ["O", 0.5597, 0.6889, 0.471], ["O", 0.6388, 0.5804, 0.7048], ["Ba", 0.5755, 0.8239, 0.3834], ["Zr", 0.7055, 0.7627, 0.7327], ["O", 0.333, 0.0125, 0.5247], ["Zr", 0.192, 0.3697, 0.8714], ["O", 0.9066, 0.8735, 0.7414], ["Ba", 0.879, 0.8734, 0.3023], ["O", 0.1943, 0.2864, 0.812], ["Zr", 0.9594, 0.7886, 0.803], ["Zr", 0.1494, 0.6106, 0.7111], ["O", 0.2598, 0.1374, 0.6472], ["O", 0.4358, 0.7533, 0.5675], ["O", 0.9325, 0.342, 0.6143], ["Ba", 0.3455, 0.8403, 0.4699], ["O", 0.4711, 0.5973, 0.3389], ["Ba", 0.1323, 0.7926, 0.3592], ["O", 0.9119, 0.5158, 0.5464], ["O", 0.9212, 0.3042, 0.7806], ["O", 0.081, 0.7884, 0.4495], ["Ba", 0.5774, 0.2035, 0.4594], ["O", 0.0183, 0.6756, 0.8373], ["Ba", 0.8304, 0.5633, 0.6485], ["O", 0.8549, 0.8261, 0.5173], ["Ba", 0.8413, 0.7667, 0.4346], ["O", 0.5681, 0.5991, 0.577], ["O", 0.9005, 0.8777, 0.8484], ["O", 0.7364, 0.0861, 0.5675], ["Ba", 0.5617, 0.4988, 0.2788], ["O", 0.347, 0.7449, 0.7075], ["O", 0.3554, 0.0912, 0.4062], ["Ba", 0.4289, 0.5929, 0.6482], ["O", 0.2076, 0.5724, 0.2595], ["Zr", 0.816, 0.2966, 0.558], ["Ba", 0.3512, 0.5003, 0.7669], ["O", 0.1689, 0.5802, 0.7818], ["Ba", 0.0545, 0.0053, 0.9125], ["O", 0.2751, 0.9789, 0.8934], ["O", 0.7284, 0.0216, 0.7526], ["O", 0.2322, 0.2492, 0.9066], ["O", 0.7434, 0.6525, 0.7914], ["Zr", 0.43, 0.5967, 0.5262], ["Ba", 0.1415, 0.3212, 0.4897], ["O", 0.1353, 0.9549, 0.3016], ["Ba", 0.2199, 0.5204, 0.3475], ["O", 0.9375, 0.9799, 0.3903], ["Ba", 0.2524, 0.0604, 0.2306], ["O", 0.1146, 0.1261, 0.5422], ["Ba", 0.7789, 0.0094, 0.4907], ["O", 0.9726, 0.2872, 0.286], ["Ba", 0.4339, 0.7793, 0.2655], ["Ba", 0.4692, 0.4644, 0.4138], ["Ba", 0.9617, 0.0952, 0.7892], ["O", 0.0423, 0.4371, 0.8723], ["Ba", 0.6877, 0.14, 0.8244], ["O", 0.6859, 0.3568, 0.7062], ["H", 0.9536, 0.9972, 0.1991], ["H", 0.6866, 0.3168, 0.2073], ["H", 0.6767, 0.7647, 0.2075], ["H", 0.537, 0.1193, 0.2383], ["H", 0.9685, 0.3482, 0.8809], ["H", 0.5557, 0.922, 0.9107], ["H", 0.3225, 0.9918, 0.9223], ["H", 0.898, 0.1475, 0.9081]]}, "structure_after_r2scan": {"lattice_angstrom": [[11.424, 0.0, 0.0], [-5.712, 9.894, 0.0], [0.0, 0.0, 28.667]], "sites_fractional": [["W", 0.1903, 0.6634, 0.0611], ["Se", 0.8556, 0.329, 0.0029], ["Se", 0.8588, 0.3296, 0.1201], ["W", 0.3595, 0.9954, 0.062], ["Se", 0.0227, 0.6619, 0.0028], ["Se", 0.0241, 0.6619, 0.1201], ["W", 0.1918, 0.1658, 0.0615], ["Se", 0.8561, 0.8292, 0.0035], ["Se", 0.8562, 0.8283, 0.1202], ["W", 0.3573, 0.4938, 0.0608], ["Se", 0.0235, 0.1624, 0.0033], ["Se", 0.0241, 0.1651, 0.1194], ["W", 0.5224, 0.8282, 0.0616], ["Se", 0.1913, 0.4961, 0.0024], ["Se", 0.1907, 0.4964, 0.1186], ["W", 0.5226, 0.3287, 0.0627], ["Se", 0.1915, 0.9956, 0.005], ["Se", 0.1894, 0.9951, 0.1185], ["W", 0.6898, 0.6624, 0.0618], ["Se", 0.3574, 0.3282, 0.0023], ["Se", 0.3565, 0.3297, 0.1208], ["W", 0.8569, 0.9958, 0.0622], ["Se", 0.5237, 0.6622, 0.003], ["Se", 0.522, 0.6611, 0.1198], ["W", 0.6908, 0.1632, 0.0621], ["Se", 0.3576, 0.8296, 0.0028], ["Se", 0.3563, 0.8277, 0.1204], ["W", 0.8575, 0.4956, 0.0617], ["Se", 0.5244, 0.1636, 0.0038], ["Se", 0.524, 0.1622, 0.1208], ["W", 0.0212, 0.8265, 0.0617], ["Se", 0.689, 0.4947, 0.0039], ["Se", 0.691, 0.4963, 0.1203], ["W", 0.0233, 0.3297, 0.0605], ["Se", 0.6907, 0.9963, 0.0037], ["Se", 0.6892, 0.9948, 0.12], ["O", 0.6325, 0.2765, 0.5589], ["O", 0.9768, 0.5141, 0.3653], ["Zr", 0.9536, 0.4885, 0.7981], ["O", 0.4692, 0.359, 0.7677], ["O", 0.3593, 0.7987, 0.3559], ["O", 0.5344, 0.7461, 0.7745], ["Ba", 0.4952, 0.9878, 0.5907], ["O", 0.5422, 0.9203, 0.8785], ["O", 0.9924, 0.0432, 0.2232], ["Ba", 0.1454, 0.5761, 0.5826], ["O", 0.6684, 0.7805, 0.2386], ["O", 0.3297, 0.5633, 0.8617], ["Ba", 0.3496, 0.1666, 0.8254], ["O", 0.5512, 0.0485, 0.6789], ["O", 0.7406, 0.3982, 0.806], ["Ba", 0.5966, 0.7259, 0.8603], ["O", 0.3244, 0.2843, 0.2603], ["O", 0.4662, 0.0197, 0.2451], ["Zr", 0.6635, 0.4705, 0.7566], ["O", 0.4083, 0.3984, 0.4998], ["Ba", 0.8046, 0.2456, 0.6967], ["Ba", 0.0872, 0.8979, 0.694], ["O", 0.5657, 0.3624, 0.3466], ["O", 0.268, 0.4351, 0.5786], ["Ba", 0.7029, 0.5365, 0.5245], ["O", 0.7311, 0.2649, 0.3818], ["Ba", 0.3792, 0.2499, 0.5701], ["O", 0.8875, 0.2737, 0.4963], ["O", 0.2511, 0.5716, 0.4941], ["Ba", 0.0871, 0.2283, 0.6202], ["Ba", 0.9015, 0.1886, 0.3699], ["O", 0.7388, 0.4999, 0.4326], ["Ba", 0.1571, 0.3388, 0.2295], ["O", 0.9365, 0.5488, 0.7312], ["Ba", 0.7718, 0.0912, 0.2427], ["Ba", 0.1918, 0.0389, 0.464], ["O", 0.9091, 0.8192, 0.6375], ["Ba", 0.0702, 0.8855, 0.5672], ["Ba", 0.9548, 0.4917, 0.2708], ["Ba", 0.5205, 0.0889, 0.341], ["Ba", 0.4282, 0.1675, 0.704], ["O", 0.097, 0.6945, 0.6521], ["O", 0.5926, 0.9916, 0.4495], ["O", 0.1719, 0.4628, 0.685], ["Ba", 0.2766, 0.7879, 0.8376], ["O", 0.4506, 0.0027, 0.7758], ["Ba", 0.9987, 0.5214, 0.46], ["O", 0.6909, 0.9937, 0.318], ["O", 0.1162, 0.9711, 0.8109], ["O", 0.1897, 0.3157, 0.4005], ["Ba", 0.2718, 0.1973, 0.347], ["O", 0.6194, 0.8295, 0.6818], ["Zr", 0.5212, 0.9126, 0.7282], ["Zr", 0.7635, 0.4519, 0.368], ["O", 0.8167, 0.6109, 0.3202], ["O", 0.9425, 0.1815, 0.8772], ["O", 0.727, 0.2982, 0.2312], ["Ba", 0.7288, 0.8438, 0.5982], ["O", 0.5607, 0.6785, 0.4742], ["O", 0.6441, 0.599, 0.7046], ["Ba", 0.5887, 0.825, 0.3869], ["Zr", 0.6968, 0.7759, 0.7357], ["O", 0.3348, 0.0093, 0.5266], ["Zr", 0.1754, 0.3844, 0.8765], ["O", 0.8994, 0.8791, 0.7494], ["Ba", 0.875, 0.871, 0.3063], ["O", 0.2002, 0.287, 0.8243], ["Zr", 0.9298, 0.7955, 0.8126], ["Zr", 0.1417, 0.6081, 0.7065], ["O", 0.2337, 0.121, 0.6501], ["O", 0.4359, 0.7434, 0.5685], ["O", 0.9276, 0.3467, 0.6176], ["Ba", 0.351, 0.8298, 0.4721], ["O", 0.4718, 0.5955, 0.3379], ["Ba", 0.1383, 0.79, 0.3601], ["O", 0.9092, 0.5085, 0.5456], ["O", 0.9171, 0.3035, 0.7807], ["O", 0.0951, 0.7853, 0.4488], ["Ba", 0.5849, 0.2008, 0.4605], ["O", 0.0003, 0.6752, 0.8302], ["Ba", 0.8265, 0.5629, 0.6451], ["O", 0.8572, 0.814, 0.5241], ["Ba", 0.8581, 0.7655, 0.4404], ["O", 0.5633, 0.5823, 0.5792], ["O", 0.8648, 0.8605, 0.864], ["O", 0.7446, 0.0853, 0.5711], ["Ba", 0.5656, 0.5032, 0.2793], ["O", 0.3388, 0.7503, 0.7065], ["O", 0.3685, 0.0958, 0.4074], ["Ba", 0.4274, 0.5917, 0.6492], ["O", 0.2057, 0.5697, 0.2594], ["Zr", 0.8156, 0.2926, 0.5594], ["Ba", 0.3309, 0.4986, 0.769], ["O", 0.1573, 0.5867, 0.7783], ["Ba", 0.078, 0.0339, 0.9026], ["O", 0.2943, 0.9996, 0.896], ["O", 0.7165, 0.0106, 0.7563], ["O", 0.2116, 0.291, 0.9263], ["O", 0.7252, 0.655, 0.7938], ["Zr", 0.428, 0.585, 0.5285], ["Ba", 0.1426, 0.3118, 0.4891], ["O", 0.1334, 0.9642, 0.3071], ["Ba", 0.2215, 0.5184, 0.3493], ["O", 0.8742, 0.9531, 0.3945], ["Ba", 0.244, 0.0521, 0.2339], ["O", 0.1172, 0.1228, 0.5437], ["Ba", 0.7876, 0.0059, 0.4919], ["O", 0.9729, 0.2794, 0.286], ["Ba", 0.4399, 0.7766, 0.2712], ["Ba", 0.4769, 0.4679, 0.4159], ["Ba", 0.9684, 0.1124, 0.7887], ["O", 0.0259, 0.4496, 0.8701], ["Ba", 0.6804, 0.1402, 0.8238], ["O", 0.6635, 0.3612, 0.701], ["H", 0.9388, 0.9723, 0.2013], ["H", 0.6745, 0.3162, 0.209], ["H", 0.6841, 0.7646, 0.2067], ["H", 0.5342, 0.1106, 0.2356], ["H", 0.9513, 0.361, 0.8784], ["H", 0.5339, 0.9314, 0.9114], ["H", 0.3584, 0.0137, 0.9202], ["H", 0.8934, 0.1471, 0.906]]}, "definitions": "The barrier for holes is the channel's valence edge less the insulator's, and that for electrons is the insulator's conduction edge less the channel's. By our own rule, the glass's valence edge passes over one filled level for every 20 anions, which in oxides usually puts it 0.2 to 0.7 eV under the highest, and with nitrogen can put it further. Its conduction edge passes over up to as many empty levels that are spread over fewer than ten atoms.", "run_times": ["r²SCAN and HSE06 on the channel in our DFT code, 2 runs (3 to 12 atoms): 24 to 45 s each on 16 vCPUs (AMD EPYC, Intel Xeon).", "melt, quench and vibrations of the glass with PET-MAD, 6 runs (88 atoms): 732 to 1,873 s each on 4 vCPUs (AMD EPYC, Intel Xeon).", "r²SCAN relaxation of the glass in our DFT code, 6 runs (88 atoms): 224 to 3,549 s each on 16 vCPUs (AMD EPYC, Intel Xeon).", "levels of the glass in our DFT code, once with HSE06 and twice with dielectric-dependent PBE0, 6 runs (88 atoms): 292 to 3,812 s each on 16 vCPUs (AMD EPYC, Intel Xeon).", "melt and quench of the film with PET-MAD, 16 runs (122 atoms): 1,256 to 3,727 s each on 4 vCPUs (AMD EPYC).", "relaxation of the sheet on the film with PET-MAD and D3, 16 runs (158 atoms): 261 to 761 s each on 4 vCPUs (AMD EPYC, Intel Xeon).", "r²SCAN+rVV10 relaxation of the stack in our DFT code, 16 runs (158 atoms): 106 to 368 s each on 16 vCPUs (AMD EPYC, Intel Xeon)."]}